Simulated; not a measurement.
{"formula": "Mg5Ag4Ga4", "space_group": "I4/m", "property": "optical response and colour of a metal", "method": {"name": "r²SCAN", "program": "dft", "known_error": "In our tests on 21 metals, its reflectance near 633 nm missed the measured one by 4 percentage points in the median, but by 19 to 28 in copper, TiN and AuAl₂, and in an earlier test by 38 in VN."}, "notes": ["The spectrum is that of independent particles, without local fields or spin–orbit coupling. The free electrons' damping isn't calculated, but taken as 0.1 eV. The transitions between bands are smeared by 0.1 eV, and their lifetimes, which would smooth peaks and dips, are left out.", "A reflectance is a flat surface's at normal incidence, and the colour is that of its mirror reflection in daylight. They and ε are means over polarisations. The film is free-standing and has that mean ε, and the sunlight is AM1.5G. The sphere is far smaller than the wavelength, and a value for a range is a mean over photon energy.", "r²SCAN puts the filled d bands of Ag too high, so any transitions from them begin too low, in a true metal by some tenths of an eV.", "The lowest plasmon is taken as the first energy at which ε₁ rises through zero with an ε₂ under 2, or under 5 if that zero is sharp. The strongest peak of energy loss can lie far higher. Over 8 eV ε₁ often grazes zero, so the plasmon can be many eV wide, and another zero could have counted. Its energy hasn't been tested against measurement."], "structure": {"cell": {"a": 11.165, "c": 3.952}, "sites": [["Mg", "2a", 0, 0, 0], ["Mg", "8h", 0.2918, 0.368, 0], ["Ag", "8h", 0.0595, 0.2357, 0], ["Ga", "8h", 0.1031, 0.5817, 0]], "relaxed_in": "r²SCAN", "starting_structure": "a calculated one from the Alexandria database"}, "values": {"unscreened_plasma_energy_of_free_electrons_eV": 5.97, "least_unscreened_plasma_energy_over_polarisations_eV": 5.47, "polarisation_of_plasmon_and_onset": "along c", "lowest_plasmon_eV": 11.13, "interband_onset_eV": null, "reflectance_percent": {"450 nm": 81, "550 nm": 80, "633 nm": 79, "650 nm": 79}, "permittivity_at_633_nm": {"ε1": -27, "ε2": 23}, "interband_ε2": {"0.5 eV": 163, "0.75 eV": 94, "1 eV": 66, "1.25 eV": 40, "1.5 eV": 33, "2 eV": 21, "3 eV": 6.9, "5 eV": 1.4}, "plasmonic_quality_−ε1/ε2_at_633_nm": 1.2, "colour_CIELAB": {"L*": 92, "a*": 0, "b*": -1, "C*": 1}, "sunlight_absorbed_by_an_opaque_piece_percent": 18, "daylight_through_a_10_nm_film_percent": 16, "width_of_hyperbolic_range_eV": 0.0, "absorption_of_a_small_sphere_in_water_um2_per_um3": {"400 to 700 nm": 7.7, "700 to 1350 nm": 2.0}, "mean_interband_ε2_from_800_to_2500_nm": 71}, "ground_state": {"method": "r²SCAN", "program": "dft", "energy_above_hull_meV_per_atom": 112, "magnetic_order": "none"}, "notes_on_the_results": {"notes": ["The free electrons' plasma energy is 5.97 eV (5.5 across c and 6.8 along c). The plasmon is given for light polarised along c, where the crystal conducts best. With the transitions between bands, the lowest plasmon lies at 11.13 eV, where that polarisation's ε₁ rises through zero and ε₂, with the free electrons' part, is 0.80.", "Up to 8 eV, the mean ε₂ of the transitions between bands has a local peak of 1.7 at 6.2 eV. For light polarised along c, the ε₂ of the transitions between bands is already over 1 at 0.3 eV, the lowest energy that is looked at, so no onset is given. A clear window, in which it stays under 1 just above the plasmon, is looked for only where the plasmon lies under 5 eV.", "At 633 nm, depending on the polarisation, it reflects 77% across c and 83% along c, a contrast of 6 points.", "The absorption of a small sphere of it in water has no strong, clear peak between 0.5 and 5 eV, but rises to 319 μm² per μm³ by 5 eV. The sphere's plasmon needs ε₁ near −3.5 and a small ε₂."]}, "run_times": {"this_property": ["r²SCAN single point with independent-particle optics (13 atoms, 324 k-points, 162-point k-mesh for the optics, 164 bands, k·p interpolation between the k-points): 3.4 min on 4 vCPUs (Intel Xeon)."]}}